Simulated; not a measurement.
{"formula": "RuRh5B4", "space_group": "C2/m", "property": "relaxed structure and formation energy", "method": {"name": "r²SCAN", "program": "dft", "known_error": "On alloys and other crystals with few anions or none in our tests, it missed measured formation enthalpies by 0.05 eV per atom and volumes by 1.5% on average. Its competing phases and elements may have used any of our builds. Put on one zero, their energies agreed within 0.13 meV per atom in nine of ten, but about one magnetic run in fifty ended in another state."}, "notes": ["A learned potential took the relaxation's first steps, and DFT finished it. No distortion of lower symmetry was looked for, except any that an order of spins or orbitals brings, so the crystal may be unstable against one.", "The hull is built from a list of measured and predicted phases of these elements, in the same method. Most of those were relaxed by a learned potential and then loosely by DFT, which in a few left the potential's cell as it was.", "In our tests the cohesive energies of 22 transition metals missed by 0.4 eV per atom on average, and a compound carries its elements' errors in proportion.", "The states at the Fermi level are averaged over about 0.1 eV.", "A label such as Rh1 counts that element's sites, in the structure's order.", "The formation energy is relative to hcp Ru, fcc Rh and α-rhombohedral B.", "Our list of phases has no other structure of this formula, so none was compared."], "structure": {"cell": {"a": 13.998, "b": 2.877, "c": 5.616, "beta": 101.08}, "sites": [["Ru", "2a", 0, 0, 0], ["Rh", "2c", 0, 0, 0.5], ["Rh", "4i", 0.325, 0, 0.4195], ["Rh", "4i", 0.3253, 0, 0.9166], ["B", "4i", 0.1309, 0, 0.8118], ["B", "4i", 0.4361, 0, 0.7199]], "relaxed_in": "r²SCAN", "before_relaxation": {"source": "a calculated one from the Alexandria database", "space_group": "C2/m", "cell": {"a": 14.144, "b": 2.89, "c": 5.664, "beta": 101.29}, "sites": [["Ru", "2a", 0, 0, 0], ["Rh", "2c", 0, 0, 0.5], ["Rh", "4i", 0.3253, 0, 0.4176], ["Rh", "4i", 0.3254, 0, 0.9137], ["B", "4i", 0.1305, 0, 0.8128], ["B", "4i", 0.4366, 0, 0.72]]}}, "values": {"formation_energy_eV_per_atom": -0.325, "energy_above_hull_meV_per_atom": 47, "cohesive_energy_eV_per_atom": 6.15, "band_gap_eV": 0.0, "states_at_fermi_level_per_eV_per_atom": 0.57, "unenhanced_sommerfeld_coefficient_mJ_per_K2_per_mol_of_atoms": 1.35, "density_g_per_cm3": 9.86, "volume_Å3_per_atom": 11.1, "magnetic_order": "none", "dimensions_of_bonding": 3, "is_polar": false, "nearest_neighbours_Å": {"Rh–B": 2.06, "Ru–B": 2.19}, "neighbours": {"Ru": "6 B (4 at 2.19 and 2 at 2.29 Å), 6 Rh (4 at 2.80 and 2 at 2.81 Å) and 2 Ru at 2.88 Å [RuB₆ octahedron, angles 82 to 98°]", "Rh1": "6 B (4 at 2.20 and 2 at 2.28 Å), 6 Rh (4 at 2.80 and 2 at 2.88 Å) and 2 Ru at 2.81 Å [RhB₆ octahedron, angles 82 to 98°]", "Rh2": "3 B (1 at 2.06 and 2 at 2.11 Å) and 10 Rh at 2.79 to 2.92 Å", "Rh3": "4 B (1 at 2.07, 2 at 2.10 and 1 at 2.67 Å), 8 Rh at 2.79 to 2.92 Å and 2 Ru at 2.80 Å", "B1": "6 Rh (5 at 2.10 to 2.28 and 1 at 2.67 Å) and 1 Ru at 2.29 Å", "B2": "4 Rh (1 at 2.06, 1 at 2.07 and 2 at 2.20 Å) and 2 Ru at 2.19 Å"}, "lowest_mixture_of_other_formulas": [{"formula": "Rh5B4", "space_group": "P6_3/mmc", "share_of_atoms": 0.9, "formation_energy_eV_per_atom": -0.413, "structure_is_from": "the Materials Project"}, {"formula": "Ru", "share_of_atoms": 0.1}], "energy_above_that_mixture_meV_per_atom": 47}, "notes_on_the_results": {"notes": ["No lower state came from starting with parallel or opposed spins."]}, "run_times": {"relaxation_and_ground_state": ["The learned potential PET-MAD, first guess at the structure, which DFT may not use (10 atoms): 10 s on 4 vCPUs (AMD EPYC).", "r²SCAN single point, 4 runs (10 atoms): from 11 s (336 k-points, light settings) to 14 s (96 k-points, spin-polarised) on 4 vCPUs (AMD EPYC), summing to 51 s.", "r²SCAN single point, 8 runs: from 6 s (10 atoms, 360 k-points, spin-polarised, light settings) to 25 s (20 atoms, 192 k-points, spin-polarised, light settings) on 16 vCPUs (AMD EPYC), summing to 1.9 min.", "r²SCAN relaxation, 2 runs (10 atoms): 13 s (405 k-points, 7 steps) and 15 s (864 k-points, 5 steps) on 16 vCPUs (AMD EPYC).", "r²SCAN single point with band energies (10 atoms, 450 k-points, bands at 514 k-points): 11 s on 16 vCPUs (AMD EPYC).", "Together these used 45 vCPU-minutes."]}}